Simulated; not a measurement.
{"formula": "UOCl2", "space_group": "Pbam", "property": "band gap", "method": {"name": "HSE06, without phonons or spin–orbit coupling", "program": "dft", "known_error": "We have no test on such magnets, and in our tests on four magnetic dioxides of actinides HSE06 missed the measured gap by 0.3 eV on average."}, "notes": ["The least direct gap is taken within one spin.", "Spin–orbit coupling, which is left out, splits a partly filled f shell, and may change this gap markedly.", "Coordinates of k are in the reciprocal axes of the conventional cell.", "The remaining notes are on the crystal's structure and ground state.", "The ground state's moments on uranium are the spins alone, without the orbital moments that spin–orbit coupling brings. The real moments on uranium, and their order, may be quite different, or they may vanish.", "r²SCAN+U can choose the wrong magnetic order, or give one to a crystal that really has none."], "caution": "The crystal's structure or ground state is in some doubt; see the notes after the results.", "structure": {"cell": {"a": 15.329, "b": 18.044, "c": 4.005}, "sites": [["U", "4g", 0.1683, 0.2487, 0], ["U", "4g", 0.2237, 0.4691, 0], ["U", "4h", 0.1534, 0.8304, 0.5], ["O", "4g", 0.2368, 0.8459, 0], ["O", "4h", 0.2213, 0.259, 0.5], ["O", "4h", 0.2244, 0.9381, 0.5], ["Cl", "4g", 0.0686, 0.9165, 0], ["Cl", "4g", 0.0757, 0.3804, 0], ["Cl", "4g", 0.1346, 0.7151, 0], ["Cl", "4g", 0.1745, 0.0957, 0], ["Cl", "4h", 0.0334, 0.2152, 0.5], ["Cl", "4h", 0.1285, 0.5423, 0.5]], "relaxed_in": "r²SCAN+U (U = 1 eV on uranium)", "starting_structure": "a measured one from the Crystallography Open Database"}, "values": {"band_gap_eV": 2.69, "gap_type": "indirect", "valence_top_at": "zone-boundary point k = (0, 0, 0.5)", "conduction_bottom_at": "Γ", "least_direct_gap_eV": 2.74, "least_direct_gap_at": "Γ", "band_gap_with_spin_orbit_eV": null, "sizes_of_the_largest_moments_within_atomic_spheres_μB": {"U": 1.69}}, "ground_state": {"method": "r²SCAN+U", "program": "dft", "energy_above_hull_meV_per_atom": 0, "band_gap_eV": 1.31, "band_gap_with_spin_orbit_eV": 1.22, "magnetic_order": "ferromagnetic", "kind_of_order_is_decided_in_this_method": false}, "notes_on_the_results": {"notes": ["Both edges belong to the majority spin.", "HSE06 with spin–orbit coupling isn't set up here for magnets. The change that the coupling makes in r²SCAN+U would leave a gap of 2.61 eV, but what it does to this partly filled shell there needn't hold in HSE06.", "The remaining notes are on the crystal's structure and ground state.", "The magnetic order is undecided, since the lowest states are too close to rank with confidence."]}, "run_times": {"this_property": ["HSE06 single point with band energies, 2 runs (48 atoms, 6 k-points, bands at 7 k-points, spin-polarised): 45 to 51 min each on 32 vCPUs (AMD EPYC).", "PBEsol+U single point, 2 runs (48 atoms, 4 k-points, spin-polarised): 2.3 to 5.2 min each on 4 vCPUs (AMD EPYC).", "PBEsol+U search for the lowest filling of the orbitals (48 atoms, 4 k-points, spin-polarised, light settings): 4.6 min on 16 vCPUs (AMD EPYC).", "Together these used 53 vCPU-hours."]}}